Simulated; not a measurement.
{"material": "amorphous SiO₂/largely crystalline HfO₂ with an oxide layer of 75% Pa and 25% V", "family": "dipole layers between amorphous silica and largely crystalline hafnia", "design": {"dopant": "V", "codopant": "Pa", "share": 75}, "added_cations_1e14_per_cm2": {"Pa": 5.44, "V": 1.81}, "method": "Learned potentials made this structure. NEP89 quenched the two films, and PET-MAD relaxed them, and then, with every mass set to 25 u, melted the middle of the stack at 5000 K, held it at 3200 K for 4.5 ps, cooled it to 1400 K in 9 ps and then to 100 K, and relaxed it. r²SCAN at 500 eV (PAW, Γ point, dipole correction) then relaxed it for up to 12 steps, towards 0.12 eV/Å. Atoms tagged 0 stayed where the potentials put them, and those tagged 2 moved as one body. The undoped stacks' and crystalline oxides' values were calculated beforehand in the DFT code, with the same PAW files. A threshold shift is the vacuum step of a blank, which is the same stack with a layer of HfO₂, less this stack's.", "check_against_measurements": "This method missed its check: for six elements, differences between mean shifts were 0.32 V off, where 0.25 was allowed and predicting no change gives 0.44. That supports a large change's direction, and not its size. The other quantities are unchecked. No measured shift was compared for Pa. No measured shift was compared for V.", "limits": "There is no silicon channel, gate metal or fixed charge, and the layer was put at the interface by hand. The potentials have no explicit long-range electrostatics. PET-MAD's energies favour large dipoles more than r²SCAN's do, so it probably exaggerates differences between layers. The slab's free faces can set its gap. The melt's height is fixed by an assumed volume for each oxide, which the added thickness mostly repeats.", "note": "This is one small glass. Its step scatters from glass to glass by 0.6 to 1.2 V, depending on the layer, so only the mean of many is a prediction. A state's shares are as the DFT code divides it among the atoms, and another division would give other shares.", "zero_of_the_shifts": "The blank only adds HfO₂ to HfO₂, which should shift nothing, yet its vacuum step lies 0.26 ± 0.05 V from that of the stack with no layer, for an unknown cause. So the zero of these shifts is unsure by about that much, and those from the blank were mostly more negative than the measured ones.", "threshold_shift_of_all_cells_V": {"mean": -0.267, "standard_error": 0.06, "cells": 127, "mean_from_the_stack_with_no_layer": -0.001}, "r2SCAN": {"vacuum_step_hafnia_less_silica_eV": -1.972, "slab_gap_eV": 2.777, "highest_filled_state_shares": {"O": 0.9, "Si": 0.02, "Hf": 0.01, "Pa": 0.07, "V": 0.0}, "lowest_empty_state_shares": {"O": 0.23, "Si": 0.01, "Hf": 0.0, "Pa": 0.12, "V": 0.65}, "threshold_shift_V": 1.021, "largest_force_left_eV_per_angstrom": 0.265, "dopants": {"Pa": {"effective_coordination_number": 5.18, "oxygen_bond_angstrom": 2.165, "share_of_its_oxygens_on_Si": 0.23, "share_of_its_oxygens_on_Hf": 0.63}, "V": {"effective_coordination_number": 3.6, "oxygen_bond_angstrom": 1.718, "share_of_its_oxygens_on_Si": 0.25, "share_of_its_oxygens_on_Hf": 0.25}}, "Si_O_Si_bridges": 41, "oxygens_on_one_Si": 14, "O_O_bonds": 0}, "structure_from_the_learned_potentials": {"cell_angstrom": [10.5, 10.5, 30.0], "elements": "O O O O Si O O Si O O O Si O O Si O O Si O O O O O O O O O O Si O Si O Si O O Si O Si O O O O Si O Si O O Si O O Si Si Si O O Si O O O O O Si Si O Si Si O Si Si Si O O O O O O O O O O Hf Hf Hf Hf Hf O Hf O O Hf Hf O O O O O O O O Hf O O O Hf Hf O Hf O O Hf Hf O Hf O O Hf O O O O O O Hf O O Hf Hf Hf O O Hf Hf Hf O Hf O O O O O O O O O O O O O Pa O O O V O Pa O O V O O O O O O Pa O Pa Pa O Pa O O", "tags": "0100001010110000100011001011011001110111011010101010100011111110001101102121212122212111221212222211221212211112222121111221121121112222111112211111111111111111111111111111", "positions_angstrom": [[1.927, 1.31, 7.73], [4.478, 6.367, 18.452], [3.949, 4.829, 5.958], [0.362, 1.265, 5.609], [1.901, 1.433, 6.097], [4.692, 8.739, 5.474], [4.814, 0.982, 12.048], [2.369, 4.428, 6.088], [0.896, 2.422, 12.376], [0.579, 6.617, 7.532], [1.731, 7.245, 10.489], [6.242, 6.857, 10.312], [9.398, 4.539, 7.31], [5.057, 4.369, 8.159], [8.849, 8.543, 6.154], [2.846, 0.21, 5.582], [9.055, 8.857, 12.554], [0.757, 1.27, 8.846], [10.086, 7.746, 5.433], [2.122, 8.178, 5.953], [6.986, 9.99, 12.726], [0.026, 5.893, 12.203], [7.41, 8.107, 5.521], [7.438, 3.297, 8.535], [5.506, 2.634, 10.126], [5.612, 6.641, 6.768], [5.137, 7.867, 9.596], [1.583, 9.388, 11.87], [5.364, 5.053, 6.728], [10.433, 0.796, 14.328], [4.527, 1.41, 10.533], [6.166, 9.104, 7.592], [8.04, 3.655, 7.058], [3.017, 2.04, 10.616], [0.05, 5.273, 9.625], [8.67, 8.452, 9.351], [9.86, 1.13, 8.041], [10.077, 1.841, 13.141], [6.224, 7.071, 11.917], [0.665, 2.522, 9.823], [2.357, 2.89, 5.535], [8.126, 9.809, 10.175], [8.932, 4.724, 18.031], [6.804, 4.389, 6.247], [1.698, 2.9, 11.039], [1.598, 4.3, 7.544], [3.123, 9.95, 14.021], [5.981, 8.136, 6.285], [8.505, 6.249, 18.39], [1.528, 5.65, 5.334], [5.139, 7.378, 13.074], [9.491, 1.085, 6.454], [6.092, 3.868, 9.292], [8.904, 10.156, 6.003], [3.611, 9.394, 7.78], [0.962, 7.053, 6.015], [1.388, 2.334, 16.286], [10.087, 8.25, 10.067], [7.687, 7.248, 9.743], [1.064, 10.259, 9.572], [6.2, 5.235, 10.165], [8.323, 10.136, 11.793], [2.592, 8.809, 13.009], [8.875, 8.168, 7.728], [4.966, 9.235, 8.671], [0.256, 5.11, 8.048], [1.909, 7.536, 13.737], [0.97, 5.813, 10.871], [3.306, 9.262, 6.181], [1.044, 8.825, 10.442], [4.862, 0.105, 9.583], [8.444, 2.309, 6.234], [2.6, 6.578, 24.604], [1.881, 9.919, 16.623], [2.596, 1.329, 24.607], [4.434, 6.118, 13.766], [6.098, 9.018, 24.663], [2.606, 5.058, 21.015], [4.345, 1.368, 22.653], [6.082, 6.11, 16.56], [9.598, 5.207, 23.133], [4.348, 2.622, 24.237], [0.849, 7.87, 24.234], [7.843, 6.293, 20.288], [7.847, 7.871, 24.234], [4.027, 8.32, 12.356], [0.715, 0.859, 20.313], [1.013, 9.306, 19.752], [7.847, 1.371, 22.652], [0.848, 2.62, 24.235], [0.736, 4.272, 20.144], [2.598, 9.019, 24.666], [3.563, 2.108, 14.551], [0.85, 4.092, 22.846], [0.844, 1.37, 22.651], [2.598, 3.77, 24.664], [9.597, 6.575, 24.605], [7.845, 6.62, 22.65], [9.069, 8.025, 20.457], [6.099, 1.047, 17.644], [6.096, 6.577, 24.605], [9.598, 3.766, 24.658], [6.483, 7.777, 19.869], [2.6, 10.457, 23.138], [8.047, 2.368, 20.582], [6.098, 1.328, 24.607], [6.098, 5.207, 23.134], [10.468, 4.309, 18.371], [1.121, 6.612, 19.185], [7.682, 9.532, 19.927], [0.545, 7.664, 20.7], [7.848, 9.344, 22.847], [6.098, 10.457, 23.137], [9.598, 9.015, 24.658], [6.098, 3.769, 24.661], [7.838, 2.826, 15.47], [4.346, 6.618, 22.648], [9.369, 0.168, 20.986], [6.081, 10.083, 21.055], [8.497, 6.79, 14.214], [6.086, 5.449, 21.043], [4.348, 4.092, 22.847], [4.348, 7.869, 24.235], [4.04, 9.028, 18.361], [4.062, 2.212, 17.184], [7.848, 2.622, 24.235], [4.232, 9.541, 20.278], [5.058, 4.579, 17.399], [4.348, 9.342, 22.848], [2.018, 2.586, 20.073], [2.798, 6.139, 14.896], [4.259, 6.12, 20.412], [9.6, 10.457, 23.135], [0.852, 9.343, 22.848], [2.598, 5.206, 23.134], [7.847, 4.093, 22.846], [3.47, 7.513, 16.23], [9.768, 5.496, 21.018], [4.458, 4.096, 19.274], [2.753, 0.227, 21.019], [10.04, 2.733, 20.703], [9.598, 1.325, 24.607], [0.847, 6.618, 22.65], [1.475, 4.674, 14.25], [10.158, 8.962, 17.267], [9.126, 1.038, 12.043], [7.559, 1.079, 19.221], [6.084, 2.684, 21.049], [1.516, 8.118, 17.497], [3.256, 7.851, 20.663], [0.88, 6.558, 15.962], [8.328, 1.301, 16.516], [3.004, 2.728, 15.985], [1.984, 4.511, 11.091], [10.204, 5.572, 14.297], [3.478, 4.536, 16.164], [4.778, 0.925, 19.231], [7.876, 8.475, 13.867], [8.781, 4.422, 16.413], [0.129, 1.058, 18.464], [7.992, 4.009, 19.269], [6.416, 3.079, 17.004], [9.287, 3.116, 13.909], [6.443, 1.978, 14.353], [5.074, 0.41, 14.02], [6.874, 9.548, 18.047], [5.42, 7.993, 17.159], [4.132, 2.488, 20.579], [5.988, 8.212, 14.242], [10.488, 0.512, 16.473], [8.329, 9.322, 15.128], [5.395, 10.399, 16.139]]}, "structure_after_r2SCAN": {"cell_angstrom": [10.5, 10.5, 30.0], "elements": "O O O O Si O O Si O O O Si O O Si O O Si O O O O O O O O O O Si O Si O Si O O Si O Si O O O O Si O Si O O Si O O Si Si Si O O Si O O O O O Si Si O Si Si O Si Si Si O O O O O O O O O O Hf Hf Hf Hf Hf O Hf O O Hf Hf O O O O O O O O Hf O O O Hf Hf O Hf O O Hf Hf O Hf O O Hf O O O O O O Hf O O Hf Hf Hf O O Hf Hf Hf O Hf O O O O O O O O O O O O O Pa O O O V O Pa O O V O O O O O O Pa O Pa Pa O Pa O O", "tags": "0100001010110000100011001011011001110111011010101010100011111110001101102121212122212111221212222211221212211112222121111221121121112222111112211111111111111111111111111111", "positions_angstrom": [[1.927, 1.31, 7.73], [4.966, 6.289, 18.258], [3.949, 4.829, 5.958], [0.362, 1.265, 5.609], [1.901, 1.433, 6.097], [4.692, 8.739, 5.474], [4.894, 1.004, 12.012], [2.369, 4.428, 6.088], [0.978, 2.418, 12.311], [0.579, 6.617, 7.532], [1.803, 7.256, 10.402], [6.31, 6.859, 10.264], [9.398, 4.539, 7.31], [5.057, 4.369, 8.159], [8.849, 8.543, 6.154], [2.846, 0.21, 5.582], [9.231, 8.983, 12.505], [0.757, 1.27, 8.846], [10.086, 7.746, 5.433], [2.122, 8.178, 5.953], [7.081, 9.939, 12.644], [0.161, 5.937, 12.175], [7.41, 8.107, 5.521], [7.438, 3.297, 8.535], [5.528, 2.643, 10.11], [5.612, 6.641, 6.768], [5.177, 7.864, 9.59], [1.735, 9.399, 11.774], [5.364, 5.053, 6.728], [10.259, 0.982, 14.262], [4.563, 1.415, 10.502], [6.166, 9.104, 7.592], [8.04, 3.655, 7.058], [3.051, 2.025, 10.57], [0.068, 5.277, 9.626], [8.723, 8.433, 9.333], [9.86, 1.13, 8.041], [10.074, 1.945, 12.974], [6.412, 7.124, 11.865], [0.69, 2.547, 9.792], [2.357, 2.89, 5.535], [8.163, 9.796, 10.117], [9.412, 4.408, 17.867], [6.804, 4.389, 6.247], [1.758, 2.921, 10.971], [1.598, 4.3, 7.544], [3.246, 10.045, 13.906], [5.981, 8.136, 6.285], [8.856, 5.873, 18.304], [1.528, 5.65, 5.334], [5.294, 7.398, 12.984], [9.491, 1.085, 6.454], [6.103, 3.88, 9.284], [8.904, 10.156, 6.003], [3.611, 9.394, 7.78], [0.962, 7.053, 6.015], [1.501, 2.249, 16.013], [10.134, 8.24, 10.063], [7.755, 7.209, 9.691], [1.067, 10.263, 9.548], [6.215, 5.241, 10.164], [8.403, 10.176, 11.705], [2.76, 8.866, 12.912], [8.875, 8.168, 7.728], [4.966, 9.235, 8.671], [0.256, 5.11, 8.048], [2.123, 7.573, 13.624], [1.048, 5.83, 10.814], [3.306, 9.262, 6.181], [1.103, 8.822, 10.39], [4.882, 0.103, 9.571], [8.444, 2.309, 6.234], [3.156, 6.382, 24.402], [2.074, 9.827, 16.361], [3.152, 1.133, 24.405], [4.563, 6.099, 13.552], [6.654, 8.822, 24.461], [3.12, 4.955, 20.816], [4.901, 1.172, 22.451], [6.283, 5.936, 16.216], [10.155, 5.011, 22.931], [4.904, 2.426, 24.035], [1.406, 7.674, 24.032], [8.37, 6.148, 20.211], [8.403, 7.675, 24.032], [4.237, 8.428, 12.308], [1.272, 0.71, 20.102], [1.516, 9.148, 19.515], [8.404, 1.175, 22.45], [1.405, 2.424, 24.033], [1.277, 4.089, 19.964], [3.155, 8.823, 24.464], [3.957, 2.088, 14.655], [1.406, 3.896, 22.644], [1.4, 1.174, 22.449], [3.155, 3.574, 24.462], [10.153, 6.379, 24.403], [8.402, 6.425, 22.448], [9.639, 7.839, 20.301], [6.732, 0.726, 17.46], [6.653, 6.381, 24.403], [10.155, 3.57, 24.456], [6.968, 7.584, 19.911], [3.157, 10.261, 22.936], [8.647, 2.028, 20.359], [6.654, 1.132, 24.405], [6.654, 5.011, 22.932], [10.995, 4.167, 18.188], [1.576, 6.514, 18.958], [8.179, 9.268, 19.772], [1.156, 7.511, 20.532], [8.404, 9.148, 22.645], [6.654, 10.261, 22.935], [10.155, 8.819, 24.456], [6.655, 3.573, 24.459], [8.059, 2.693, 15.306], [4.902, 6.422, 22.446], [9.912, 0.014, 20.794], [6.588, 9.948, 20.852], [8.63, 6.79, 14.054], [6.66, 5.209, 20.864], [4.904, 3.896, 22.645], [4.904, 7.673, 24.033], [4.352, 8.847, 18.114], [3.962, 2.47, 17.306], [8.405, 2.426, 24.033], [4.756, 9.35, 19.997], [5.295, 4.45, 17.202], [4.904, 9.146, 22.646], [2.573, 2.422, 19.93], [2.935, 6.079, 14.683], [4.835, 5.971, 20.227], [10.156, 10.261, 22.933], [1.408, 9.147, 22.646], [3.155, 5.011, 22.932], [8.404, 3.897, 22.644], [3.669, 7.405, 16.058], [10.288, 5.273, 20.826], [5.014, 4.031, 19.182], [3.331, 0.051, 20.781], [10.602, 2.551, 20.552], [10.155, 1.129, 24.405], [1.403, 6.422, 22.448], [1.583, 4.641, 14.13], [10.425, 8.943, 17.184], [9.139, 1.125, 11.883], [8.148, 0.694, 19.018], [6.66, 2.421, 20.754], [1.8, 8.038, 17.312], [3.75, 7.696, 20.487], [1.052, 6.561, 15.796], [8.562, 1.194, 16.437], [3.11, 2.799, 15.922], [2.069, 4.525, 11.009], [10.284, 5.492, 14.225], [3.644, 4.581, 16.007], [5.296, 0.77, 18.936], [8.044, 8.46, 13.754], [9.19, 4.217, 16.236], [0.602, 0.996, 18.303], [8.579, 3.433, 18.9], [6.586, 2.904, 16.739], [9.319, 3.295, 13.629], [6.748, 1.822, 14.148], [5.248, 0.371, 13.924], [7.181, 9.21, 17.923], [5.674, 7.858, 16.792], [4.708, 2.29, 20.334], [6.129, 8.166, 14.206], [10.745, 0.418, 16.33], [8.469, 9.234, 15.072], [5.716, 10.272, 16.021]]}, "run_times": ["melt and quench of 2 cells with the learned potential PET-MAD, 64 runs (172 atoms): 1,989 to 6,439 s each on 4 vCPUs (AMD EPYC, Intel Xeon).", "r²SCAN relaxation, 128 runs (172 atoms): 423 to 2,079 s each on 16 vCPUs (AMD EPYC, Intel Xeon).", "HSE06 single point, 4 runs (172 atoms): 623 to 1,666 s each on 16 vCPUs (AMD EPYC, Intel Xeon)."]}